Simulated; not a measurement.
{"formula": "CaMnIrSi2", "space_group": "I-4m2", "property": "optical response and colour of a metal", "method": {"name": "r²SCAN", "program": "dft", "known_error": "In our tests on 21 metals, its reflectance near 633 nm missed the measured one by 4 percentage points in the median, but by 19 to 28 in copper, TiN and AuAl₂, and in an earlier test by 38 in VN."}, "notes": ["The spectrum is that of independent particles, without local fields or spin–orbit coupling. The free electrons' damping isn't calculated, but taken as 0.1 eV. The transitions between bands are smeared by 0.1 eV, and their lifetimes, which would smooth peaks and dips, are left out.", "A reflectance is a flat surface's at normal incidence, and the colour is that of its mirror reflection in daylight. They and ε are means over polarisations. The film is free-standing and has that mean ε, and the sunlight is AM1.5G. The sphere is far smaller than the wavelength, and a value for a range is a mean over photon energy.", "These are the figures of the magnetic order that is given, and can change much with that order. The plasma energy and colour can be far off if the moments are false.", "The lowest plasmon is taken as the first energy at which ε₁ rises through zero with an ε₂ under 2, or under 5 if that zero is sharp. The strongest peak of energy loss can lie far higher. Over 8 eV ε₁ often grazes zero, so the plasmon can be many eV wide, and another zero could have counted. Its energy hasn't been tested against measurement.", "The remaining notes are on the crystal's structure and ground state.", "r²SCAN can give a metal moments that are too large, or that the real one lacks, and can choose the wrong order."], "structure": {"cell": {"a": 3.988, "c": 10.387}, "sites": [["Ca", "2a", 0, 0, 0], ["Mn", "2c", 0, 0.5, 0.25], ["Ir", "2d", 0, 0.5, 0.75], ["Si", "4e", 0, 0, 0.3803]], "relaxed_in": "r²SCAN", "starting_structure": "a calculated one from the Alexandria database"}, "values": {"unscreened_plasma_energy_of_free_electrons_eV": 3.69, "polarisation_of_plasmon_and_onset": "none, as they are those of the mean ε", "lowest_plasmon_eV": 17.65, "interband_onset_eV": null, "reflectance_percent": {"450 nm": 41, "550 nm": 51, "633 nm": 50, "650 nm": 50}, "permittivity_at_633_nm": {"ε1": 3.3, "ε2": 19}, "interband_ε2": {"0.5 eV": 18, "0.75 eV": 32, "1 eV": 25, "1.25 eV": 19, "1.5 eV": 19, "2 eV": 19, "3 eV": 11, "5 eV": 7.1}, "colour_CIELAB": {"L*": 76, "a*": 0, "b*": 9, "C*": 9}, "sunlight_absorbed_by_an_opaque_piece_percent": 50, "daylight_through_a_10_nm_film_percent": 29, "width_of_hyperbolic_range_eV": 0.0, "absorption_of_a_small_sphere_in_water_um2_per_um3": {"400 to 700 nm": 16, "700 to 1350 nm": 6.1}, "mean_interband_ε2_from_800_to_2500_nm": 24}, "ground_state": {"method": "r²SCAN", "program": "dft", "energy_above_hull_meV_per_atom": 0, "magnetic_order": "ferromagnetic"}, "notes_on_the_results": {"notes": ["The mean ε₁ first rises through zero at 0.55 eV, but with an ε₂ of 31 that is too damped to count as a plasmon. The lowest zero that is sharp, or has little loss, is the plasmon at 17.65 eV.", "Up to 8 eV, the mean ε₂ of the transitions between bands has a local peak of 32 at 0.8 eV. It is already over 1 at 0.3 eV, the lowest energy that is looked at, so no onset is given. A clear window, in which it stays under 1 just above the plasmon, is looked for only where the plasmon lies under 5 eV.", "At 633 nm, depending on the polarisation, it reflects 52% across c and 45% along c, a contrast of 7 points.", "The absorption of a small sphere of it in water has no strong, clear peak between 0.5 and 5 eV, but rises to 61 μm² per μm³ by 5 eV. The sphere's plasmon needs ε₁ near −3.5 and a small ε₂.", "From 5.92 eV to 6.85 eV, ε₁ is negative for one polarisation and positive for another, and that is the widest of several such stretches. But to count as hyperbolic it has to be larger in size than ε₂ in both, and no such range is 0.05 eV wide. Within that stretch it comes nearest at 6.28 eV, where ε is 0.53 + 5.3i across c and −0.64 + 6.1i along c."]}, "run_times": {"this_property": ["r²SCAN single point with independent-particle optics (5 atoms, 2,304 k-points, 41 empty bands, k·p interpolation between the k-points, spin-polarised): 20 min on 4 vCPUs (AMD EPYC)."]}}